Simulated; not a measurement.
{"formula": "MgSe", "space_group": "P6_3mc", "property": "core-level binding energy in X-ray photoemission", "of": {"line": "Mg 2p3/2"}, "method": {"name": "HSE06 without the valence electrons' spin–orbit coupling, with a core electron taken out of one atom in a supercell of 48 atoms, and the valence electrons relaxed (ΔSCF)", "program": "dft", "known_error": "In our tests without moments, this calculation in HSE06 missed 25 measured lines of B to Ti by 0.45 eV on average, mostly on the low side."}, "notes": ["The hole leaves the supercell charged. The DFT code adds 0.45 eV for its periodic images, with the electrons' permittivity of 4.2 to 4.3 that it gives in r²SCAN.", "Counted from the valence band's top, an energy tells as much of that top as of the atom's charge, and a spectrum that is counted from the Fermi level would lie higher.", "The energies are the calculation's own, with no measured line to set their scale. In the supercell, the DFT code's search for a lower state of the electrons was off. Satellites, vibrations and surfaces are left out.", "The remaining notes are on the crystal's structure and ground state.", "A real form can lie above another if it is made at high pressure or temperature. DFT can also misrank two forms, as r²SCAN puts rutile above anatase, and hcp Co above bcc.", "The gap in r²SCAN+rVV10 is typically 20 to 30% too narrow, by our tests."], "values": {"binding_energy_from_the_valence_band_top_eV": 48.78, "counted_from": "the valence band's top"}, "structure": {"cell": {"a": 4.21, "c": 6.789}, "sites": [["Mg", "2b", "1/3", "2/3", 0], ["Se", "2b", "1/3", "2/3", 0.3789]], "relaxed_in": "r²SCAN+rVV10", "starting_structure": "a calculated one from the Materials Project"}, "ground_state": {"method": "r²SCAN+rVV10", "program": "dft", "energy_above_hull_meV_per_atom": 19, "magnetic_order": "none"}, "notes_on_the_results": {"notes": ["The same calculation in plain r²SCAN gives 50.50 eV. Part of that difference is the core's own, and alike in all of the element's crystals.", "The remaining notes are on the crystal's structure and ground state.", "The crystal lies 19 meV per atom above another structure of this formula, a measured one (COD 9008673) in space group Fm-3m."]}, "run_times": {"this_property": ["HSE06 single point (4 atoms, 48 k-points): 11 s on 16 vCPUs (AMD EPYC).", "r²SCAN DFPT permittivity and Born charges with their ground state (4 atoms, 144 k-points, 144-point k-mesh for the density and further k-points of its own for the field's response): 18 s on 4 vCPUs (AMD EPYC).", "pydefect, image-charge correction: 3 s on 4 vCPUs (Intel Xeon).", "HSE06 ΔSCF core-level binding energy from a ground state and a spin-polarised core-hole run (48 atoms, 4 k-points): 32 min on 32 vCPUs (AMD EPYC).", "r²SCAN+rVV10 single point (4 atoms, 48 k-points): 5 s on 4 vCPUs (AMD EPYC).", "r²SCAN single point (4 atoms, 48 k-points): 3 s on 4 vCPUs (AMD EPYC).", "r²SCAN ΔSCF core-level binding energy from a ground state and a spin-polarised core-hole run (48 atoms, 4 k-points): 50 s on 16 vCPUs (AMD EPYC).", "Together these used 17 vCPU-hours."]}}